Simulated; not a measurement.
{"formula": "Mg2NbPt3Bi3", "space_group": "Cc", "property": "plasma frequency and Fermi velocity", "method": {"name": "r²SCAN", "program": "The DFT code and BoltzTraP2 26.3.1", "known_error": "In our tests on 28 metals, its plasma frequencies missed the measured ones by 13% in the median and were mostly too high, most of all in the magnets Fe and FeSn, at 1.7 and 2.6 times the measured."}, "notes": ["BoltzTraP2 interpolated the bands from 1233 irreducible k-points. The sums over the Fermi surface are at 300 K, without spin–orbit coupling. The plasma frequency is Drude's, unscreened. All electrons are taken to have one mean free path λ, which isn't calculated. Correlations that make electrons heavier are left out."], "caution": "Some of these results are doubtful; see the notes after them.", "values": {"plasma_frequency_eV": 0.42, "rms_fermi_velocity_1e5_m_per_s": 1.75, "resistivity_times_mean_free_path_1e-16_ohm_m2": 554, "lowest_plasma_frequency_eV": 0.34, "highest_plasma_frequency_eV": 0.48, "resistivity_times_mean_free_path_along_best_axis_1e-16_ohm_m2": 458, "resistivity_times_mean_free_path_along_worst_axis_1e-16_ohm_m2": 745}, "structure": {"cell": {"a": 7.892, "b": 13.658, "c": 7.879, "beta": 109.48}, "sites": [["Mg", "4a", 0, 0.0833, 0], ["Mg", "4a", 0.0093, 0.2527, 0.5005], ["Nb", "4a", 0.0089, 0.4178, 0.0046], ["Pt", "4a", 0.3636, 0.4164, 0.123], ["Pt", "4a", 0.3884, 0.2397, 0.6231], ["Pt", "4a", 0.3943, 0.0734, 0.1389], ["Bi", "4a", 0.2436, 0.0847, 0.7579], ["Bi", "4a", 0.2598, 0.2446, 0.2494], ["Bi", "4a", 0.2663, 0.41, 0.7497]], "relaxed_in": "r²SCAN", "starting_structure": "a calculated one from the Open Quantum Materials Database"}, "ground_state": {"method": "r²SCAN", "program": "dft", "energy_above_hull_meV_per_atom": 39, "magnetic_order": "none"}, "notes_on_the_results": {"notes": ["The plasma frequency is 0.48 eV at 8° from [101], 0.42 along b and 0.34 at 8° from [10−1], with a root mean square of 0.42. On their own k-mesh, these sums have 0.048 states per eV and atom at the Fermi level.", "The resistivity times λ is 458 × 10⁻¹⁶ Ω m² at 9° from [101], 528 along b and 745 at 9° from [10−1], with a harmonic mean of 554.", "In this method it has few carriers, whose number rests on a slight overlap of the bands, so these figures are only rough.", "The remaining notes are on the crystal's structure and ground state.", "The ground state's bands, in r²SCAN, touch or overlap only slightly, and that functional can close a real gap."]}, "run_times": {"this_property": ["r²SCAN single point with band energies, 8 runs (18 atoms, 5×5×5 k-mesh): from 42 s (bands at 64 k-points) to 3.9 min (bands at 424 k-points) on 16 vCPUs (Intel Xeon), summing to 20 min.", "BoltzTraP2, band interpolation and Boltzmann transport, 4 runs (18 atoms, 4 bands): from 3 s (424 irreducible k-points) to 8 s (1,233 irreducible k-points) on 4 vCPUs (AMD EPYC), summing to 19 s.", "Together these used 5.4 vCPU-hours."]}}